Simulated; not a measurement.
{"formula": "K2LiCuH4", "space_group": "Fddd", "property": "effective masses", "method": {"name": "r²SCAN without spin–orbit coupling or phonons, as the bare bands' conductivity masses, averaged over each edge's carriers at 300 K", "program": "The DFT code and BoltzTraP2 26.3.1", "known_error": "In our tests against HSE06 with spin–orbit coupling, r²SCAN's mean masses were 8% off for the electrons of 12 semiconductors and 13% off for the holes of nine, which were mostly too light."}, "notes": ["A carrier's mass is the harmonic mean over directions.", "The distance to the next band is the least at one k-point, among the states within 0.1 eV of the edge.", "Coordinates of k are in the reciprocal axes of the conventional cell.", "The remaining notes are on the crystal's structure and ground state.", "The gap in r²SCAN is typically 20 to 30% too narrow, by our tests."], "values": {"electron_mass_mₑ": 0.49, "electron_masses_by_direction_mₑ": {"along a": 0.34, "along b": 0.61, "along c": 0.65}, "electron_density_of_states_mass_mₑ": 0.81, "effective_density_of_conduction_states_at_300_K_per_cm3": 1.8e+19, "conduction_bottom_at": "near k = (0.49, 0, 0)", "distance_to_the_next_conduction_band_eV": 0.95, "hole_mass_mₑ": 2.9, "hole_masses_by_direction_mₑ": {"along a": 1.6, "along c": 3.2, "along b": 10}, "hole_density_of_states_mass_mₑ": 4.9, "effective_density_of_valence_states_at_300_K_per_cm3": 2.7e+20, "valence_top_at": "near k = (0.49, 0, 0)", "distance_to_the_next_valence_band_eV": 0.07}, "structure": {"origin_choice": 2, "cell": {"a": 4.635, "b": 10.994, "c": 20.006}, "sites": [["K", "16g", 0.125, 0.125, 0.2986], ["Li", "8a", 0.125, 0.125, 0.125], ["Cu", "8b", 0.125, 0.125, 0.625], ["H", "32h", 0.0949, 0.2885, 0.8307]], "relaxed_in": "r²SCAN", "starting_structure": "a calculated one from the Alexandria database"}, "ground_state": {"method": "r²SCAN", "program": "dft", "energy_above_hull_meV_per_atom": 16, "magnetic_order": "none"}, "run_times": {"this_property": ["r²SCAN single point with band energies, 6 runs (16 atoms, 48 k-points): from 5 s (bands at 244 k-points) to 25 s (bands at 177 k-points) on 16 vCPUs, summing to 70 s.", "BoltzTraP2, band interpolation and Boltzmann transport (16 atoms, 5 bands, 591 irreducible k-points): 15 s on 4 vCPUs (AMD EPYC).", "Together these used 20 vCPU-minutes."]}}